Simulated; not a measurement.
{"property": "local vibrational modes of a defect", "host": "germanium", "formula": "Ge", "defect": "an interstitial F paired with an interstitial F", "symbol": "F_i–F_i", "charge": "0", "space_group_of_the_host": "Fd-3m", "series": ["Local modes of an interstitial F paired with another defect, in germanium", "Local modes of F_i–F_i in germanium, by charge", "Local modes of F_i–F_i(0) across hosts"], "method": "Every value is calculated by DFT, and not measured, in the plane-wave PAW program VASP 6.6.1, and is in the meta-GGA r²SCAN unless it's under another method's name. The cell has 64 sites, on the measured lattice (at 298 K, doi:10.1107/S0021889875010965), with a shifted 2×2×2 k-mesh, a cutoff of 500 eV and the PAW files F_GW_new and Ge_d. Each run began with a rough one in PBEsol. The form and spin that it starts from were the lowest at this charge in HSE06, in a search of many sites, shapes and spins in our DFT code, on an earlier build, in which this charge is stable for some Fermi levels. That leaves out states whose carrier spreads into the host's bands. Such a search misses a lower form in about 4% of cases. r²SCAN relaxed that start, and moved each light atom (F#2 and F#1) by ±0.02 Å along three axes. The other force constants began as the perfect supercell's in r²SCAN, with guessed springs for new bonds. Those that a local mode needs were then calculated, by further moves along it, until at least 95% of it lay along calculated moves. That analysis is by our own code. To compare methods, r²SCAN, the screened hybrid HSE06 and the GGAs PBEsol and RPBE were each set to relax the defect in a cell of 64 sites with one k-point, and to move it there along the highest of those modes, up to three (only the highest of a degenerate set), allowing for a small change in their shape. All keep that one lattice. Each method's own would change its values. There is no dispersion term, spin–orbit coupling, temperature or zero-point expansion of the lattice.", "lab_check": "For modes of heavier atoms, r²SCAN passed a check against 45 measured lines in semiconductors, with none in an oxide. It found no mode for one. Its harmonic values of the rest were 2.0% off on average and 9% at worst, and its changes between defects in one host were 8% off, with the right sign in 269 of the 270 that were over 3%. HSE06 was about 2% off, and PBEsol and RPBE 3 to 4% too low. Over both H and heavier atoms, 45 isotope shifts were 4.6% off. Most of the measured lines were read in abstracts, reviews and tables, and no mode in a gap of the host's bands was among them.", "known_error": "No larger cell was tried in this host. In silicon, a cell of this size with this k-mesh mostly gave wavenumbers up to 3% lower than one of 216 sites, and another structure for H beside Pt or Ag. Harder PAW files at 950 eV changed 115 defects' modes by 0.5% on average and 7% at most. Moving every atom changed three defects' by at most 0.2%. A mode near a band's edge can count as local in one cell and not in another, and one can be missed if it's weakly localised, above all in a gap, or if it lies mostly on a displaced neighbour. Under 1,000 cm⁻¹ HSE06's values, which come from its forces, are now and then rough. ", "definitions": "A local mode here lies outside the perfect crystal's phonon bands (over 1% above their top, or in a gap and 2.5% clear of them), and has at least 30% of its kinetic energy on the light atoms and their neighbours. The defect's other atoms may have modes of their own, which are given apart, and only where they were calculated and lie over 2% above the bands. The point group is that of the atoms within about 3 Å of the defect, to 0.05 Å. Modes that it makes degenerate are given as one, at their mean, since the cell's shape and its k-points can split them, and can lower the point group too. Wavenumbers are harmonic unless they're called anharmonic, and are for each element's commonest isotope. Whether a mode shows in infrared absorption or Raman scattering isn't calculated. A light atom's force constants and own wavenumbers are with every other atom held, along its three principal axes, and aren't lines of a spectrum. Its quartiles are those of the wavenumbers among which its kinetic energy along that axis is shared once all atoms move. Inside the host's bands these are rough, since they rest mostly on the perfect crystal's force constants, and are no sharp lines. A small v is a vacancy.", "notes": ["A light atom's bond is 2.1% off that of the search, whose cell had 216 sites, so this cell may be too small for it."], "structure_in_r²SCAN": {"shape": "One F lies between the sites, with 2 Ge at 1.96 to 2.11 Å and 1 F at 2.31 Å. One F lies between the sites, with 2 Ge at 1.96 to 2.11 Å and 1 F at 2.31 Å. Those two atoms are 2.31 Å apart. Of the host's other atoms, these have drawn apart: Ge–Ge from 2.45 to 3.36 Å.", "point_group": "C2h", "atoms_Å": {"F#1": "0.000 0.000 0.000", "F#2": "0.949 0.931 -1.887", "Ge#3": "1.494 1.485 -0.084", "Ge#4": "-0.545 -0.554 -1.803", "Ge#5": "2.796 2.787 -1.648", "Ge#6": "-1.847 -1.856 -0.238"}, "largest_force_left_eV/Å": 0.009}, "electrons_in_r²SCAN": {"net_spin_μB": 0, "least_gap_within_one_spin_at_the_k_point_eV": 0.77, "energies_of_other_net_spins_above_it_unrelaxed_with_64_sites_and_one_k_point_eV": {"2 μB": 0.93}}, "top_of_the_host's_phonon_bands_in_r²SCAN": "297 cm⁻¹, from the force constants of a perfect cell of 216 sites.", "local_modes": [{"r²SCAN_wavenumber_cm⁻¹": 435, "degeneracy": 1, "lies": "47% above the host's phonon bands", "motion": "It's shared by F#1 and F#2.", "shares_of_its_kinetic_energy": {"F#1": 0.49, "F#2": 0.49}, "moves_for_a_longest_of_1": {"F#1": "-0.41 -0.40 0.82", "F#2": "0.41 0.40 -0.82", "Ge#3": "0.02 0.02 0.05", "Ge#4": "-0.02 -0.02 -0.05"}, "changes_of_bonds_with_those_moves": {"F#2–Ge#3": 0.58, "F#2–Ge#4": 0.63, "F#1–F#2": 2.0, "F#1–Ge#4": 0.58, "F#1–Ge#3": 0.63}, "direction_of_F#2's_move": "20° from a ⟨111⟩ direction", "by_method_with_64_sites_and_one_k_point_cm⁻¹": {"r²SCAN": 441, "HSE06": 442, "PBEsol": 413, "RPBE": 402}, "methods'_range_as_%_of_their_mean": 9.5}, {"r²SCAN_wavenumber_cm⁻¹": 387, "degeneracy": 1, "lies": "30% above the host's phonon bands", "motion": "It's shared by F#1 and F#2.", "shares_of_its_kinetic_energy": {"F#2": 0.42, "F#1": 0.42, "Ge#3": 0.05, "Ge#4": 0.05}, "moves_for_a_longest_of_1": {"F#1": "-0.55 -0.56 -0.61", "F#2": "-0.55 -0.56 -0.62", "Ge#3": "0.04 0.04 0.16", "Ge#4": "0.04 0.04 0.16", "Ge#5": "0.07 0.07 0.02", "Ge#6": "0.07 0.07 0.02"}, "changes_of_bonds_with_those_moves": {"F#2–Ge#3": 1.05, "F#2–Ge#4": -0.81, "F#1–Ge#4": -1.05, "F#1–Ge#3": 0.81}, "direction_of_F#2's_move": "3° from a ⟨111⟩ direction", "by_method_with_64_sites_and_one_k_point_cm⁻¹": {"r²SCAN": 389, "HSE06": 391, "PBEsol": 368, "RPBE": 367}, "methods'_range_as_%_of_their_mean": 6.4}, {"r²SCAN_wavenumber_cm⁻¹": 338, "degeneracy": 1, "lies": "14% above the host's phonon bands", "motion": "It's shared by F#1 and F#2.", "shares_of_its_kinetic_energy": {"F#1": 0.33, "F#2": 0.32, "Ge#5": 0.07, "Ge#6": 0.07, "Ge#3": 0.05, "Ge#4": 0.05}, "moves_for_a_longest_of_1": {"F#1": "0.59 0.59 0.55", "F#2": "-0.58 -0.59 -0.55", "Ge#3": "0.11 0.12 0.13", "Ge#4": "-0.12 -0.12 -0.12", "Ge#5": "0.12 0.12 0.15", "Ge#6": "-0.12 -0.12 -0.15"}, "changes_of_bonds_with_those_moves": {"F#2–Ge#3": 1.01, "F#2–Ge#4": -0.65, "F#1–Ge#4": 1.02, "F#1–Ge#3": -0.65}, "direction_of_F#1's_move": "2° from a ⟨111⟩ direction", "by_method_with_64_sites_and_one_k_point_cm⁻¹": {"r²SCAN": 342, "HSE06": 345, "PBEsol": 332, "RPBE": 333}, "methods'_range_as_%_of_their_mean": 3.6}, {"r²SCAN_wavenumber_cm⁻¹": 306, "degeneracy": 1, "lies": "3% above the host's phonon bands", "motion": "It's mostly a motion of other atoms, with under a tenth of its kinetic energy on F#2 and F#1.", "shares_of_its_kinetic_energy": {"Ge#4": 0.23, "Ge#3": 0.23, "Ge#6": 0.11, "Ge#5": 0.1, "F#1": 0.04, "F#2": 0.04}, "moves_for_a_longest_of_1": {"F#1": "-0.59 -0.59 0.11", "F#2": "-0.58 -0.58 0.12", "Ge#3": "0.44 0.44 -0.77", "Ge#4": "0.45 0.45 -0.77", "Ge#5": "-0.41 -0.41 0.34", "Ge#6": "-0.42 -0.42 0.33"}, "changes_of_bonds_with_those_moves": {"F#2–Ge#3": -0.25, "F#2–Ge#4": -1.49, "F#1–Ge#4": 0.23, "F#1–Ge#3": 1.49}}], "light_atoms_in_r²SCAN": [{"atom": "F#2", "neighbours_Å": {"Ge#3": 1.963, "Ge#4": 2.108, "F#1": 2.308}, "principal_axes": [{"axis": "0.60 0.60 0.53", "force_constant_eV/Å²": 7.94, "own_wavenumber_cm⁻¹": 337, "quartiles_cm⁻¹": [310, 340, 390]}, {"axis": "-0.38 -0.37 0.85", "force_constant_eV/Å²": 7.68, "own_wavenumber_cm⁻¹": 331, "quartiles_cm⁻¹": [180, 310, 440]}, {"axis": "-0.71 0.71 -0.01", "force_constant_eV/Å²": 1.02, "own_wavenumber_cm⁻¹": 121, "quartiles_cm⁻¹": [80, 90, 150]}]}, {"atom": "F#1", "neighbours_Å": {"Ge#4": 1.964, "Ge#3": 2.108, "F#2": 2.308}, "principal_axes": [{"axis": "0.60 0.61 0.52", "force_constant_eV/Å²": 7.93, "own_wavenumber_cm⁻¹": 337, "quartiles_cm⁻¹": [310, 340, 390]}, {"axis": "-0.37 -0.36 0.86", "force_constant_eV/Å²": 7.68, "own_wavenumber_cm⁻¹": 331, "quartiles_cm⁻¹": [180, 310, 440]}, {"axis": "-0.71 0.71 -0.01", "force_constant_eV/Å²": 1.02, "own_wavenumber_cm⁻¹": 121, "quartiles_cm⁻¹": [80, 90, 150]}]}], "bonds_by_method_with_64_sites_and_one_k_point_Å": {"F#2–Ge#3": {"r²SCAN": 1.961, "HSE06": 1.953, "PBEsol": 1.979, "RPBE": 2.001}, "F#1–Ge#4": {"r²SCAN": 1.961, "HSE06": 1.953, "PBEsol": 1.979, "RPBE": 2.001}}, "host_crystal": {"primitive_cell_Å": ["0.0000 2.8289 -2.8289", "-2.8285 -2.8288 0.0000", "0.0000 2.8289 2.8289"], "supercell_matrices": {"64 sites": [[2, 4, 2], [2, 0, 2], [2, 0, -2]]}}, "run_times": ["r²SCAN relaxation, force constants and local modes, in VASP, in the small cell, on a 2×2×2 k-mesh (66 atoms): 13,969 s on 32 vCPUs (Intel Xeon).", "r²SCAN relaxation and displacements, in VASP, in the small cell (66 atoms): 1,873 s on 16 vCPUs (Intel Xeon).", "HSE06 relaxation and displacements, in VASP, in the small cell (66 atoms): 4,364 s on 32 vCPUs (Intel Xeon).", "PBEsol relaxation and displacements, in VASP, in the small cell (66 atoms): 1,206 s on 16 vCPUs (AMD EPYC).", "RPBE relaxation and displacements, in VASP, in the small cell (66 atoms): 937 s on 16 vCPUs (AMD EPYC).", "r²SCAN single point at another spin, in VASP, in the small cell (66 atoms): 154 s on 32 vCPUs (Intel Xeon)."]}